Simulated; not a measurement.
{"formula": "Ta2CS2", "space_group": "P-3m1", "property": "plasma frequency and Fermi velocity", "method": {"name": "r²SCAN+rVV10", "program": "The DFT code and BoltzTraP2 26.3.1", "known_error": "In our tests on 28 metals, its plasma frequencies missed the measured ones by 13% in the median and were mostly too high, most of all in the magnets Fe and FeSn, at 1.7 and 2.6 times the measured."}, "notes": ["BoltzTraP2 interpolated the bands from 2095 irreducible k-points. The sums over the Fermi surface are at 300 K, without spin–orbit coupling. The plasma frequency is Drude's, unscreened. All electrons are taken to have one mean free path λ, which isn't calculated. Correlations that make electrons heavier are left out."], "structure": {"cell": {"a": 3.275, "c": 8.623}, "sites": [["Ta", "2d", "1/3", "2/3", 0.1369], ["C", "1a", 0, 0, 0], ["S", "2d", "1/3", "2/3", 0.6769]], "relaxed_in": "r²SCAN+rVV10", "starting_structure": "a calculated one from the Materials Project"}, "values": {"plasma_frequency_eV": 4.17, "rms_fermi_velocity_1e5_m_per_s": 6.45, "resistivity_times_mean_free_path_1e-16_ohm_m2": 19.7, "lowest_plasma_frequency_eV": 1.03, "highest_plasma_frequency_eV": 5.05, "resistivity_times_mean_free_path_along_best_axis_1e-16_ohm_m2": 13.5, "resistivity_times_mean_free_path_along_worst_axis_1e-16_ohm_m2": 238}, "ground_state": {"method": "r²SCAN+rVV10", "program": "dft", "energy_above_hull_meV_per_atom": 14, "magnetic_order": "none"}, "notes_on_the_results": {"notes": ["The plasma frequency is 5.05 eV in the ab plane and 1.03 along c, with a root mean square of 4.17.", "The resistivity times λ is 13.5 × 10⁻¹⁶ Ω m² in the ab plane and 238 along c, with a harmonic mean of 19.7.", "The remaining notes are on the crystal's structure and ground state.", "The crystal lies 14 meV per atom above another structure of this formula, one from our own calculations in space group P3m1."]}, "run_times": {"this_property": ["r²SCAN+rVV10 single point with band energies, 5 runs (5 atoms, 576 k-points): from 7 s (bands at 119 k-points) to 14 s (bands at 320 k-points) on 4 vCPUs (Intel Xeon), summing to 55 s.", "r²SCAN+rVV10 single point with band energies, 2 runs (5 atoms, 576 k-points): 9 s (bands at 2,095 k-points) and 18 s (bands at 766 k-points) on 16 vCPUs.", "BoltzTraP2, band interpolation and Boltzmann transport, 4 runs (5 atoms, 3 bands): from 5 s (119 irreducible k-points) to 26 s (2,095 irreducible k-points) on 4 vCPUs (AMD EPYC), summing to 44 s.", "Together these used 14 vCPU-minutes."]}}